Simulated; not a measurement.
{"formula": "Rb3Ce3YS8", "space_group": "R-3m", "property": "magnetic ground state among collinear orders", "method": {"name": "r²SCAN+rVV10", "program": "dft", "known_error": "On compounds of Ce, Yb and the actinides in our tests, it told rightly whether a magnet has a net moment or is an antiferromagnet in 29 of 41, and gave moments to 30 of 43 that have no magnetic order. Its competing phases and elements may have used any of our builds. Put on one zero, their energies agreed within 0.13 meV per atom in nine of ten, but about one magnetic run in fifty ended in another state."}, "notes": ["The moments are spins alone, and a site's is that within a sphere whose radius is about 0.4 of its atom's shortest bond.", "The polarisation is averaged over about 0.1 eV.", "r²SCAN leaves the 4f electron of trivalent Ce at the Fermi level, which can make an insulator a metal. A partly filled 4f shell has several states in r²SCAN, and a calculation can end in one that is up to 0.1 eV per atom above the lowest.", "r²SCAN+rVV10 can give a metal moments that are too large, or that the real one lacks, and can choose the wrong order.", "The moment on Ce is the spin alone, without the orbital moment, which opposes the spin and is usually larger."], "caution": "Some of these results are doubtful; see the notes after them.", "values": {"magnetic_order": "ferromagnetic", "kind_of_order_is_decided_in_this_method": false, "net_moment_μB_per_formula_unit": 2.0, "magnetisation_T": 0.051, "site_moments_μB": {"Ce": 0.71}, "spin_polarisation_at_fermi_level_percent": 100, "whole_band_gap_of_the_insulating_spin_eV": 2.68, "list_of_orders": [{"order": "spins opposed in none of the Ce–Ce pairs at 4.13 Å and all at 8.04 Å", "energy_meV_per_magnetic_atom": -64}, {"order": "spins opposed in 2/3 of the Ce–Ce pairs at 4.13 Å and 2/3 at 8.04 Å", "energy_meV_per_magnetic_atom": -60}, {"order": "parallel spins", "energy_meV_per_magnetic_atom": 0}, {"order": "spins opposed in 2/3 of the Ce–Ce pairs at 4.13 Å and 1/3 at 8.04 Å", "energy_meV_per_magnetic_atom": 3.0}]}, "structure": {"cell": {"a": 8.257, "c": 23.042}, "sites": [["Rb", "9d", 0.5, 0, 0.5], ["Ce", "9e", 0.5, 0, 0], ["Y", "3a", 0, 0, 0], ["S", "6c", 0, 0, 0.2677], ["S", "18h", 0.1641, 0.8359, 0.0633]], "relaxed_in": "r²SCAN+rVV10", "starting_structure": "a calculated one from the Alexandria database"}, "ground_state": {"method": "r²SCAN+rVV10", "program": "dft", "energy_above_hull_meV_per_atom": 18}, "notes_on_the_results": {"notes": ["By their coarse meshes of k-points, the list's energies can be several meV off.", "The magnetic order is undecided, since the lowest states are too close to rank with confidence. One of them has opposed spins and no net moment, and the values are for another.", "This is the lowest state found from five collinear starts. The list's distances and energies, per Ce, are from rougher runs with fewer k-points, on the structure relaxed from parallel spins. With the full k-points, and relaxed only where that promised a gain, the best other state lies within 0.1 meV per Ce of it. The list leaves out the state without moments, which lies at +256.", "The rougher runs and the final ones disagree by far more than their k-points explain, so they probably reached different fillings of the orbitals. So the differences from parallel spins in the list aren't couplings of the spins, and the order is in doubt.", "The ground state's Fermi level lies less than 0.1 eV above a gap of about 1.3 eV, with 2 electrons between them for every 15 atoms, and less than 0.1 eV below a gap of about 0.7 eV, with 1 hole between them for every 15 atoms. It is a half-metal, with its gap in the minority spin."]}}